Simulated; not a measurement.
{"formula": "TlFe(SO4)2", "space_group": "R-3", "property": "band gap and magnetic moments under pressure", "method": {"name": "r²SCAN+U (U = 2.5 eV on Fe), from cells of slightly less and more volume with the shape and atoms relaxed, at 0 K", "program": "dft", "known_error": "In our tests of r²SCAN on nine mostly stiff crystals without moments, the gap's dE/d ln V was on average 1.0 eV from the measured one and its dE/dP 7 meV per GPa, though a soft crystal's error per GPa can be many times that, and those tests say nothing of a magnet's slopes."}, "notes": ["The slopes leave out spin–orbit coupling, which can change them.", "The remaining notes are on the crystal's structure and ground state.", "In our tests on oxides, the gap in r²SCAN with a U missed measured ones by 0.5 eV on average, and was about as often too wide as too narrow.", "r²SCAN+U can choose the wrong magnetic order, or give one to a crystal that really has none."], "caution": "Some of these results are doubtful; see the notes after them.", "structure": {"cell": {"a": 4.849, "c": 24.737}, "sites": [["Tl", "3a", 0, 0, 0], ["Fe", "3b", 0, 0, 0.5], ["S", "6c", 0, 0, 0.2347], ["O", "6c", 0, 0, 0.2935], ["O", "18f", 0.0287, 0.3972, 0.8811]], "relaxed_in": "r²SCAN+U (U = 2.5 eV on Fe)", "starting_structure": "a calculated one from the Alexandria database"}, "values": {"gap_slope_with_pressure_meV_per_GPa": null, "gap_slope_with_log_volume_eV": null, "least_direct_gap_slope_with_log_volume_eV": 3.11, "log_moment_slope_with_log_volume": 0.0, "hydrostatic_bulk_modulus_GPa": 27.4}, "ground_state": {"method": "r²SCAN+U", "program": "dft", "energy_above_hull_meV_per_atom": 0, "band_gap_eV": 2.37, "band_gap_with_spin_orbit_eV": 2.36, "magnetic_order": "antiferromagnetic"}, "notes_on_the_results": {"notes": ["With 2% less and more volume (steps of 0.02 in ln V), and the shape and atoms relaxed, in the same magnetic order, the pressure changes by +0.57 and −0.52 GPa, which is a bulk modulus of 27.4 GPa. Each 1% of volume changes a by 0.12% and c by 0.75%.", "The r²SCAN+U gap changes by −58 meV when squeezed and by +45 meV when stretched. Those make no single slope, as the top of the valence bands moves to another k-point when squeezed. The squeezed side alone gives a dE/d ln V of 2.90 eV and the stretched side 2.26, and neither counts as a result.", "The least direct gap changes by −66 meV when squeezed and by +59 meV when stretched, so its dE/d ln V is 3.11 eV and its dE/dP is −113.3 meV per GPa.", "The integral of the spin density's size, which is 0.41 μB per atom, changes by −0.01% when squeezed and by 0.00% when stretched, so d ln m/d ln V is 0.00."]}, "run_times": {"this_property": ["r²SCAN+U relaxation in a fixed cell, 9 runs (24 atoms, 128 k-points, spin-polarised): from 69 s (3 steps) to 3.5 min (5 steps) on 16 vCPUs (Intel Xeon), summing to 20 min.", "r²SCAN+U single point with band energies, 3 runs (24 atoms, 128 k-points, spin-polarised): from 46 s to 69 s (both of those: bands at 67 k-points) on 16 vCPUs (Intel Xeon), summing to 2.9 min.", "Together these used 6.0 vCPU-hours."]}}